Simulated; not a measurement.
{"formula": "Y2TiTe4", "space_group": "C2/m", "property": "altermagnetism and spin splitting", "method": {"name": "r²SCAN+rVV10", "program": "dft", "known_error": "Its classing of a given order agreed with a second analysis for all 137 antiferromagnets in our tests, so it is as sure as the calculated order and structure."}, "notes": ["The values leave out spin–orbit coupling.", "The remaining notes are on the crystal's structure and ground state.", "Without a U, the gap in r²SCAN+rVV10 of a compound with moments on an open d shell can be several times too narrow.", "r²SCAN+rVV10 can choose the wrong magnetic order, or give one to a crystal that really has none."], "values": {"is_altermagnet": false, "largest_spin_moment_within_a_sphere_μB": 1.39}, "structure": {"cell": {"a": 15.408, "b": 4.256, "c": 7.493, "beta": 118.7}, "sites": [["Y", "4i", 0.2577, 0, 0.2715], ["Ti", "2a", 0, 0, 0], ["Te", "4i", 0.111, 0, 0.4365], ["Te", "4i", 0.3789, 0, 0.0378]], "relaxed_in": "r²SCAN+rVV10", "starting_structure": "a calculated one from the Alexandria database"}, "ground_state": {"method": "r²SCAN+rVV10", "program": "dft", "energy_above_hull_meV_per_atom": 36, "magnetic_order": "antiferromagnetic"}, "notes_on_the_results": {"notes": ["In the calculated order, spins are opposed in all of the Ti–Ti pairs at 4.26 Å. The real crystal's pattern can be another.", "It isn't an altermagnet, since a translation takes one spin's atoms to the other's, which makes the two spins' bands the same at every k-point. None of the orders that were searched is one."]}}